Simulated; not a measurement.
{"formula": "BaLaZnNbO6", "space_group": "P1", "property": "electronic permittivity and Born charges", "method": {"name": "HSE06 perturbation theory, with the ions held, on the structure from r²SCAN", "program": "dft", "known_error": "In our tests of HSE06 on 19 crystals without moments, the electronic permittivity was typically 2% from the measured one, and at worst 35% too low."}, "notes": ["The indices and the reflectance, at normal incidence, hold well below the gap and above the vibrations, and the polarisability is by Clausius and Mossotti's relation. A single permittivity is a mean over directions, and the single index and the reflectance follow from the mean electronic permittivity. The principal indices are listed lowest first, and the birefringence is their spread.", "Tensors have x along a and y in the plane of a and b, and a Born tensor is that of the atom at its site's listed position, with a row for each direction of the field. An element's sites are numbered in the structure's order.", "The structure's stability wasn't tested in HSE06.", "The remaining notes are on the crystal's structure and ground state.", "In a wide-gap oxide of Ti, V, Nb, Ta, Mo or W, the gap in r²SCAN is typically 0 to 15% below the measured edge of absorption, by our tests."], "structure": {"cell": {"a": 5.718, "b": 5.698, "c": 5.699, "alpha": 90.37, "beta": 119.58, "gamma": 119.59}, "sites": [["Ba", "1a", 0, 0, 0], ["La", "1a", 0.0017, 0.5115, 0.4882], ["Zn", "1a", 0.501, 0.252, 0.7488], ["Nb", "1a", 0.5011, 0.7489, 0.2511], ["O", "1a", 0.0156, 0.5226, 0.0445], ["O", "1a", 0.464, 0.537, 0.5268], ["O", "1a", 0.4663, 0.9262, 0.951], ["O", "1a", 0.5001, 0.4632, 0.0548], ["O", "1a", 0.5777, 0.079, 0.4828], ["O", "1a", 0.9879, 0.955, 0.4862]], "relaxed_in": "r²SCAN", "starting_structure": "a calculated one from the Alexandria database"}, "values": {"electronic_permittivity": 4.51, "refractive_index": 2.12, "principal_refractive_indices": [2.107, 2.118, 2.144], "birefringence": 0.037, "reflectance_below_the_gap": 0.129, "electronic_polarisability_Å3_per_formula_unit": 17.0, "electronic_permittivity_tensor": [[4.58, 0.03, 0.03], [0.03, 4.49, 0], [0.03, 0, 4.45]], "born_charges_e": [{"site": "Ba", "mean": 2.73, "tensor": [[2.71, 0.07, 0.07], [0.16, 2.78, 0.04], [0.09, 0.09, 2.71]]}, {"site": "La", "mean": 4.27, "tensor": [[4.51, -0.03, 0.14], [0.33, 4.21, -0.16], [0.13, 0.16, 4.08]]}, {"site": "Zn", "mean": 2.91, "tensor": [[2.87, 0.14, 0], [-0.13, 2.92, 0.15], [0.03, -0.09, 2.95]]}, {"site": "Nb", "mean": 6.31, "tensor": [[6.52, 0.15, -0.06], [-0.25, 6.26, 0.05], [-0.08, -0.27, 6.14]]}, {"site": "O1", "mean": -2.68, "tensor": [[-3.27, -0.7, -0.52], [-0.57, -2.25, -0.26], [-0.59, -0.23, -2.52]]}, {"site": "O2", "mean": -2.71, "tensor": [[-2.52, -0.38, 0.15], [-0.34, -2.93, 0.82], [0.21, 0.9, -2.68]]}, {"site": "O3", "mean": -2.71, "tensor": [[-1.93, -0.16, 0.03], [-0.14, -2.87, 0.91], [0.04, 0.85, -3.35]]}, {"site": "O4", "mean": -2.68, "tensor": [[-3.07, 0.74, 0.41], [0.78, -2.56, -0.51], [0.46, -0.51, -2.42]]}, {"site": "O5", "mean": -2.74, "tensor": [[-2.61, 0.45, 0.57], [0.42, -3.21, -0.72], [0.55, -0.68, -2.41]]}, {"site": "O6", "mean": -2.69, "tensor": [[-3.22, -0.28, -0.8], [-0.27, -2.35, -0.32], [-0.83, -0.22, -2.49]]}]}, "ground_state": {"method": "r²SCAN", "program": "dft", "energy_above_hull_meV_per_atom": 42, "magnetic_order": "none"}, "run_times": {"this_property": ["HSE06 single point (10 atoms, 3×3×3 k-mesh): 12 s on 16 vCPUs (Intel Xeon).", "HSE06 DFPT permittivity and Born charges with their ground state (10 atoms, 3×3×3 k-mesh, further k-points of its own for the field's response): 83 s on 16 vCPUs (Intel Xeon).", "Together these used 25 vCPU-minutes."]}}